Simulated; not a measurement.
{"formula": "Dy5Rh2O12", "space_group": "C2/m", "property": "magnetic ground state among collinear orders", "method": {"name": "r²SCAN", "program": "our DFT code", "known_error": "On oxides and halides that come out as metals without a U in our tests, it told rightly whether a magnet has a net moment or is an antiferromagnet in 25 of 44, and gave moments to 32 of 38 that have no magnetic order. Its competing phases and elements may have used any of our builds. Put on one zero, their energies agreed within 0.13 meV per atom in nine of ten, but about one magnetic run in fifty ended in another state."}, "notes": ["The moments are spins alone, and a site's is that within a sphere whose radius is about 0.4 of its atom's shortest bond. That holds only a third to three quarters of a 4d or 5d ion's spin.", "A label such as O1 counts that element's sites, in the structure's order.", "Dy is calculated as trivalent, with its 4f electrons held in the core, so their moment and levels are left out. Its PAW file is pslibrary's, regenerated with an added f projector that was set by agreement with VASP.", "Without a U, r²SCAN can turn an insulating oxide or halide with moments into a metal.", "r²SCAN can give a metal moments that are too large, or that the real one lacks, and can choose the wrong order."], "caution": "Some of these results are doubtful; see the notes after them.", "structure": {"cell": {"a": 12.253, "b": 5.862, "c": 7.211, "beta": 107.21}, "sites": [["Dy", "2a", 0, 0, 0], ["Dy", "4i", 0.3025, 0, 0.1399], ["Dy", "4i", 0.3088, 0, 0.6701], ["Rh", "4h", 0, 0.2464, 0.5], ["O", "4i", 0.0002, 0, 0.6815], ["O", "4i", 0.4997, 0, 0.3115], ["O", "8j", 0.1525, 0.2493, 0.0741], ["O", "8j", 0.165, 0.2638, 0.5835]], "relaxed_in": "r²SCAN", "starting_structure": "a calculated one from the Alexandria database"}, "values": {"magnetic_order_without_4f_moments": "ferromagnetic", "kind_of_order_is_decided_in_this_method": false, "net_moment_without_4f_moments_μB_per_formula_unit": 3.0, "magnetisation_without_4f_moments_T": 0.14, "site_moments_without_4f_moments_μB": {"Rh": 0.7, "O1": 0.17, "O2": 0.04, "O4": 0.16}, "spin_polarisation_at_fermi_level_percent_without_4f_moments": -100, "whole_band_gap_of_the_insulating_spin_eV": 2.66, "list_of_orders": [{"order": "parallel spins", "energy_meV_per_magnetic_atom": 0}, {"order": "spins opposed in none of the Rh–Rh pairs at 2.89 Å, none at 2.97 Å, none at 6.13 Å and all at 7.21 Å", "energy_meV_per_magnetic_atom": 0.6}, {"order": "spins opposed in none of the Rh–Rh pairs at 2.89 Å, none at 2.97 Å, all at 6.13 Å and all at 7.21 Å", "energy_meV_per_magnetic_atom": 2.1}, {"order": "spins opposed in none of the Rh–Rh pairs at 2.89 Å, none at 2.97 Å, all at 6.13 Å and none at 7.21 Å", "energy_meV_per_magnetic_atom": 5.1}, {"order": "spins opposed in all of the Rh–Rh pairs at 2.89 Å, none at 2.97 Å, half at 6.13 Å and all at 7.21 Å", "energy_meV_per_magnetic_atom": 29}]}, "ground_state": {"method": "r²SCAN", "program": "our DFT code", "energy_above_hull_meV_per_atom": 0}, "notes_on_the_results": {"notes": ["By their coarse meshes of k-points, the list's energies can be several meV off.", "The polarisation is averaged over about 0.1 eV, and is negative since it favours the minority spin.", "The magnetic order is undecided, since the lowest states are too close to rank with confidence. One of them has opposed spins and no net moment, and the values are for another.", "This is the lowest state found from 13 collinear starts. The list's distances and energies, per Rh, are from rougher runs with fewer k-points, on the structure relaxed from parallel spins. With the full k-points, and relaxed only where that promised a gain, the best other state lies 0.5 meV per Rh higher. The list leaves out further states, from +21 up.", "It is a half-metal, with its gap in the majority spin.", "The ground state leaves out spin–orbit coupling, which is strong on Rh, and can change or remove the moments, and with them the order and any gap."]}}